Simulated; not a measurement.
{"guest": "Br", "face": "NiSi₂(111)", "about": "Br in place of Ni, from the face inwards. That bears on whether it gathers at the face of a growing film of NiSi2, or is buried in it. The face was cut from the crystal with a = 5.44 Å, with Si outermost.", "method": "Plane-wave PAW DFT in VASP 6.6.1, with its usual datasets at 450 eV. rev-vdW-DF2 made the structures, from the proposals of the learned potential PET-MAD. RPBE, BEEF-vdW and r²SCAN+rVV10 are single points on those, with all lengths scaled to each one's own lattice. The face is an ideal one, in a small cell with no other defect, and energies are electronic unless they say otherwise. The slab is Ni16Si32, 10.9 Å thick with its lowest 16 atoms held, in a cell of 0.51 nm² by 24.5 Å. Its k-mesh is 3×3 for structures and 5×5 for energies, which are extrapolated from a Gaussian smearing of 0.2 eV, and have a dipole correction. The slab's runs have no spin, and each state was tested for a magnet from one start in rev-vdW-DF2. Against rev-vdW-DF2's, lengths are +0.8% in RPBE, +0.3% in BEEF-vdW, -1.0% in r²SCAN+rVV10. The guest is counted from HBr less ½ H2, in the gas, and the atom that it replaces from ferromagnetic solid Ni, which needn't be in equilibrium with this compound.", "search": "One Ni atom was replaced in each of 2 of its planes. At each site, PET-MAD relaxed 32 starts up to 1.5 Å off the site, and DFT the lowest one or two that stayed within 2.4 Å of it and left the other atoms on theirs. Any structure in which whole planes of the film had slid was set aside, even if lower, since these values are for the unfaulted film. The guest may be lower between the atoms, on top of the face, or where a neighbour has filled the site, none of which is sought here, and nor is any barrier.", "known_errors": ["Our check against measurements, mostly quoted ones, had only lone atoms in pure metals, with no halogen and only two on a lattice site. It added the interstitials' zero-point energies. For the deepest H's energy against the enthalpy of solution in the bulk, in 14 cases (H), rev-vdW-DF2 was off by a mean 0.11 eV (24% of their mean size), and by 21% in the changes between them, which met our mark. The first figure is 42% in RPBE, 52% in BEEF-vdW and 23% in r²SCAN+rVV10. For the face's state against the deepest, beside the enthalpy of segregation, in 15 cases (C, S, Si and H), rev-vdW-DF2 was off by a mean 0.29 eV (23% of their mean size), and by 56% in the changes between them, which missed our mark. The first figure is 25% in RPBE, 25% in BEEF-vdW and 30% in r²SCAN+rVV10. Those on a lattice site were off by 0.70 eV (50%) and 0.75 eV (79%), against measurements that we had marked beforehand as weak.", "In random samples, the differences between a case's states and tops moved by a mean 0.01 eV (1% of their mean size) and at most 0.10 eV, in 174 cases, with two more k-points each way in rev-vdW-DF2. Lone atoms' formation energies then moved by a mean 0.01 eV (1% of their mean size) and at most 0.14 eV, in 171 cases. The Bader charges' grid wasn't tested.", "Our DFT code, a second code with its own datasets, differed on the energies between states and tops by a mean 0.02 eV (1% of their mean size) and at most 0.14 eV, in 122 cases, and in r²SCAN+rVV10 by a mean 0.02 eV (1% of their mean size) and at most 0.15 eV, in 122 cases. It didn't repeat the formation energies.", "On lattice sites, a larger slab moved those differences in rev-vdW-DF2 by a mean 0.11 eV (13% of their mean size) and at most 0.53 eV, in 18 cases, and the formation energies by a mean 0.09 eV (5% of their mean size) and at most 0.59 eV, in 20 cases.", "Between the atoms, a larger slab moved those differences in rev-vdW-DF2 by a mean 0.08 eV (4% of their mean size) and at most 0.37 eV, in 9 cases, and the formation energies by a mean 0.05 eV (4% of their mean size) and at most 0.20 eV, in 9 cases.", "With three times the starts, on the same potential, 1 of 119 states and 1 of 15 tops were new or over 0.05 eV lower."], "sites": [{"site_under_the_outermost_atoms_Å": 0.7, "outcome": "No minimum was found with the guest on that site. DFT's starts ended 2 with the guest over 2.4 Å from the site."}, {"site_under_the_outermost_atoms_Å": 3.8, "the_guest_lies": "beside or over the vacancy, rather than in it", "formation_energy_eV": {"rev-vdW-DF2": 5.85, "RPBE": 6.43, "BEEF-vdW": 6.11, "r²SCAN+rVV10": 7.07, "range": "1.22 eV, 19% of their mean size", "signs": "agree"}, "in_rev-vdW-DF2": {"move_off_the_site_Å": 1.25, "height_over_the_clean_face's_outermost_atoms_Å": -2.72, "nearest_neighbours_Å": {"Si": [2.32, 2.39, 2.56, 2.65]}, "bader_charge_e": -0.75, "largest_move_of_a_film_atom_Å": 1.03, "it_and_its_neighbours_Å": "Br 0.00 0.00 -2.72; Si 0.37 2.29 -2.60; Si 0.40 -0.46 -0.42; Si -1.64 -1.97 -2.86; Si -1.58 0.66 -4.74"}}], "run_times": ["rev-vdW-DF2 single points on a crystal at several volumes in VASP, 2 runs (1 to 3 atoms): 356 to 471 s each on 16 vCPUs (AMD EPYC).", "RPBE single points on a crystal at several volumes in VASP, 2 runs (1 to 3 atoms): 41 to 51 s each on 16 vCPUs (AMD EPYC).", "BEEF-vdW single points on a crystal at several volumes in VASP, 2 runs (1 to 3 atoms): 380 to 430 s each on 16 vCPUs (AMD EPYC).", "r²SCAN+rVV10 single points on a crystal at several volumes in VASP, 2 runs (1 to 3 atoms): 106 to 172 s each on 16 vCPUs (AMD EPYC).", "a search with the learned potential PET-MAD, 3 runs (48 atoms): 31 to 179 s each on 16 vCPUs (AMD EPYC).", "rev-vdW-DF2 relaxation of a slab in VASP, with the learned potential PET-MAD choosing the steps, 6 runs (48 atoms): 291 to 1,186 s each on 16 vCPUs (AMD EPYC, Intel Xeon).", "rev-vdW-DF2 single point on a slab in VASP, with Bader's charges by critic2, 2 runs (48 atoms): 316 to 630 s each on 16 vCPUs (AMD EPYC, Intel Xeon).", "RPBE, BEEF-vdW and r²SCAN+rVV10 single points on a slab in VASP, 2 runs (48 atoms): 1,618 to 2,072 s each on 16 vCPUs (AMD EPYC, Intel Xeon).", "rev-vdW-DF2 test for spin in VASP, 2 runs (48 atoms): 600 to 817 s each on 16 vCPUs (AMD EPYC).", "rev-vdW-DF2 relaxation of a molecule, and its single points in four functionals, in VASP, 2 runs (2 atoms): 132 to 145 s each on 16 vCPUs (AMD EPYC)."]}